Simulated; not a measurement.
{"formula": "Dy2Ru3Ga9", "space_group": "Cmcm", "property": "plasma frequency and Fermi velocity", "method": {"name": "r²SCAN", "program": "Our DFT code and BoltzTraP2 26.3.1", "known_error": "In our tests on 28 metals, its plasma frequencies missed the measured ones by 13% in the median and were mostly too high, most of all in the magnets Fe and FeSn, at 1.7 and 2.6 times the measured."}, "notes": ["BoltzTraP2 interpolated the bands from 3960 irreducible k-points. The sums over the Fermi surface are at 300 K, without spin–orbit coupling. The plasma frequency is Drude's, unscreened. All electrons are taken to have one mean free path λ, which isn't calculated. Correlations that make electrons heavier are left out.", "The remaining notes are on the crystal's structure and ground state.", "Dy is calculated as trivalent, with its 4f electrons held in the core, so their moment and levels are left out. Its PAW file is pslibrary's, regenerated with an added f projector that was set by agreement with VASP."], "values": {"plasma_frequency_eV": 2.39, "rms_fermi_velocity_1e5_m_per_s": 2.88, "resistivity_times_mean_free_path_1e-16_ohm_m2": 27.4, "lowest_plasma_frequency_eV": 2.12, "highest_plasma_frequency_eV": 2.51, "resistivity_times_mean_free_path_along_best_axis_1e-16_ohm_m2": 24.6, "resistivity_times_mean_free_path_along_worst_axis_1e-16_ohm_m2": 31.3}, "structure": {"cell": {"a": 12.746, "b": 7.498, "c": 9.663}, "sites": [["Dy", "8g", 0.1617, 0.1635, 0.25], ["Ru", "4a", 0, 0, 0], ["Ru", "8e", 0.3232, 0, 0], ["Ga", "4c", 0, 0.8665, 0.25], ["Ga", "8f", 0, 0.3397, 0.0626], ["Ga", "8g", 0.1072, 0.5538, 0.25], ["Ga", "16h", 0.1632, 0.1744, 0.5758]], "relaxed_in": "r²SCAN", "starting_structure": "a calculated one from the Materials Project"}, "ground_state": {"method": "r²SCAN", "program": "our DFT code", "energy_above_hull_meV_per_atom": 0, "magnetic_order_without_4f_moments": "none"}, "notes_on_the_results": {"notes": ["The plasma frequency is 2.51 eV along b, 2.51 along a and 2.12 along c, with a root mean square of 2.39. On their own k-mesh, these sums have 0.43 states per eV and atom at the Fermi level.", "The resistivity times λ is 24.6 × 10⁻¹⁶ Ω m² along a, 27.1 along b and 31.3 along c, with a harmonic mean of 27.4."]}, "run_times": {"this_property": ["Our DFT code, r²SCAN single point with band energies, 16 runs (28 atoms, 96 k-points): from 25 s (bands at 37 k-points) to 2.4 min (bands at 792 k-points) on 16 vCPUs (AMD EPYC), summing to 30 min.", "BoltzTraP2, band interpolation and Boltzmann transport, 5 runs (28 atoms, 10 bands): from 2 s (37 irreducible k-points) to 14 s (1,456 irreducible k-points) on 4 vCPUs (AMD EPYC), summing to 28 s.", "BoltzTraP2, band interpolation and Boltzmann transport (28 atoms, 10 bands, 3,960 irreducible k-points): 49 s on 32 vCPUs (Intel Xeon).", "Together these used 8.4 vCPU-hours."]}}